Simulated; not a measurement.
{"formula": "Cu3PO4", "space_group": "I-42m", "property": "Seebeck coefficient against doping and temperature", "of": {"carriers": "electrons"}, "method": {"name": "Boltzmann equation at a constant relaxation time, on HSE06's bands with spin–orbit coupling, as our own script fitted them to its levels and r²SCAN's", "program": "The DFT code and BoltzTraP2 26.3.1", "known_error": "In our tests on five undoped semimetals at 300 K, it had the wrong sign in two, and missed the measured coefficients by 8 to 79 μV/K, while it gave another, Fe₂VAl, a false gap of about 1 eV. In later tests with the DFT code on ScAs and WSi₂, whose bands overlap by over 1 eV, it had the right signs, and missed their small coefficients by up to 7 μV/K. Our only test on a doped crystal whose bands overlap by over 0.1 eV in r²SCAN was Cu₃SbSe₄, which is really a semiconductor, and there it missed measured coefficients by up to 370 μV/K."}, "notes": ["BoltzTraP2 interpolated the bands from 118 k-points that symmetry leaves distinct, and misses further points near the edges by about 1 meV.", "Each mass is that of one parabolic band with as many electrons and the same conductivity or Seebeck coefficient.", "The values without an axis are for grains of all orientations side by side.", "While one sign of carrier conducts, the coefficient depends on how the relaxation time changes with energy, and not on its length. The second set of values has scattering in proportion to the density of states, which in doped crystals missed measurements by more, nearly always falling short, and sometimes had the wrong sign.", "The highest power factor is sought among the dopings of 10¹⁷ to 10²¹ per cm³ that give the coefficient the carriers' own sign, and leave the Fermi level within 0.5 eV of the gap.", "Doping only moves the Fermi level in the static crystal's bands, which is crude at 10²¹ per cm³. Phonon drag and polarons are left out, and whether the crystal can be so doped or so heated isn't calculated.", "The remaining notes are on the crystal's structure and ground state.", "r²SCAN binds monovalent Cu in oxides too weakly against divalent Cu and the metal, by about 0.1 eV for each Cu atom in our test against measurement. So it makes Cu₂O unstable against CuO and Cu, though the real one is stable.", "r²SCAN puts Cu's and Ag's filled d levels too high, so such a compound's gap is typically 0.8 to 1.5 eV too narrow, and can close."], "caution": "Some of these results are doubtful; see the notes after them.", "structure": {"cell": {"a": 4.467, "c": 8.938}, "sites": [["Cu", "2a", 0, 0, 0], ["Cu", "4d", 0, 0.5, 0.25], ["P", "2b", 0, 0, 0.5], ["O", "8i", 0.3002, 0.3002, 0.1001]], "relaxed_in": "r²SCAN", "starting_structure": "a guess, made by putting other elements into a known structure and scaling its cell"}, "values": {"net_doping_per_cm3": [1e+18, 1e+19, 1e+20, 1e+21], "seebeck_coefficient_microvolt_per_K": {"300 K": [-388, -198, -60, null], "600 K": [-477, -282, -112, null], "900 K": [-528, -334, -153, null]}, "seebeck_coefficient_with_scattering_by_density_of_states_microvolt_per_K": {"300 K": [-340, -158, -38, null], "600 K": [-429, -236, -78, null], "900 K": [-480, -286, -112, null]}, "seebeck_coefficient_by_axis_microvolt_per_K": {"a": {"300 K": [-388, -198, -61, null], "600 K": [-476, -281, -112, null], "900 K": [-528, -333, -153, null]}, "c": {"300 K": [-389, -199, -60, null], "600 K": [-477, -282, -112, null], "900 K": [-529, -334, -153, null]}}, "conductivity_over_relaxation_time_1e18_per_ohm_m_s": {"300 K": [0.064, 0.64, 6.1, null], "600 K": [0.062, 0.62, 6.0, null], "900 K": [0.061, 0.61, 5.9, null]}, "conductivity_over_relaxation_time_by_axis_1e18_per_ohm_m_s": {"a": {"300 K": [0.065, 0.65, 6.1, null], "600 K": [0.063, 0.63, 6.1, null], "900 K": [0.062, 0.62, 6.0, null]}, "c": {"300 K": [0.061, 0.61, 5.9, null], "600 K": [0.06, 0.6, 5.9, null], "900 K": [0.06, 0.59, 5.8, null]}}, "undoped_seebeck_coefficient_microvolt_per_K": {"900 K": -596}, "undoped_seebeck_coefficient_with_scattering_by_density_of_states_microvolt_per_K": {"900 K": -684}, "undoped_seebeck_coefficient_by_axis_microvolt_per_K": {"a": {"900 K": -554}, "c": {"900 K": -691}}, "undoped_conductivity_over_relaxation_time_1e18_per_ohm_m_s": {"900 K": 0.0061}, "undoped_conductivity_over_relaxation_time_by_axis_1e18_per_ohm_m_s": {"a": {"900 K": 0.0063}, "c": {"900 K": 0.0056}}, "undoped_carriers_of_each_sign_per_cm3": {"900 K": 9.2e+16}, "fermi_level_above_the_conduction_band_bottom_eV": {"300 K": [-0.05, 0.02, 0.17, null], "600 K": [-0.16, -0.03, 0.16, null], "900 K": [-0.28, -0.1, 0.14, null]}, "conductivity_mass_in_electron_masses": {"300 K": [0.44, 0.44, 0.46, null], "600 K": [0.45, 0.45, 0.47, null], "900 K": [0.46, 0.46, 0.48, null]}, "seebeck_mass_in_electron_masses": {"300 K": [0.44, 0.44, 0.44, null], "600 K": [0.44, 0.44, 0.45, null], "900 K": [0.44, 0.44, 0.45, null]}, "highest_power_factor_over_relaxation_time_1e10_W_per_m_K2_s": {"300 K": 2.7, "600 K": 7.7, "900 K": 14}, "doping_at_that_power_factor_per_cm3": {"300 K": 2e+19, "600 K": 7e+19, "900 K": 1e+20}, "seebeck_coefficient_at_that_power_factor_microvolt_per_K": {"300 K": -136, "600 K": -131, "900 K": -132}, "gap_of_these_bands_eV": 1.26}, "ground_state": {"method": "r²SCAN", "program": "dft", "energy_above_hull_meV_per_atom": 169, "magnetic_order": "none"}, "notes_on_the_results": {"notes": ["The bands are r²SCAN's, corrected by a fit to HSE06's own levels at 42 k-points. Near the edges the fit misses a point that is left out of it by about 5 meV, on average.", "The bands have a gap of 1.26 eV, against an overlap of 0.27 eV in r²SCAN with spin–orbit coupling.", "Within 0.3 eV of their bottom, the conduction bands have minima at Γ (one valley).", "If the real crystal has a gap, even HSE06 may leave it too narrow or closed, since the structure was relaxed without one, which can move the bonds that set it.", "The undoped values hang on the gap, and the coefficient above all on the assumption that electrons and holes have the same relaxation time. At 900 K they hold only for a perfect crystal, since a real one's defects can outnumber so few carriers. At 300 and 600 K the gap is too wide for the sums to give them.", "A null Seebeck coefficient at one doping is where the Fermi level would lie over 0.5 eV beyond the gap, which wasn't calculated.", "The remaining notes are on the crystal's structure and ground state.", "The crystal's relaxation moved far from the starting structure."]}, "run_times": {"this_property": ["r²SCAN+SOC single point with band energies, 6 runs (8 atoms, 600 k-points): from 12 s (bands at 12 k-points) to 22 s (bands at 100 k-points) on 16 vCPUs (AMD EPYC), summing to 95 s.", "Gaussian-process model of a hybrid's correction to the bands, 3 runs: 2 to 3 s each on 4 vCPUs (Intel Xeon), summing to 7 s.", "HSE06+SOC single point with band energies, 2 runs (8 atoms, 75 k-points, light settings): 51 s (bands at 18 k-points) and 54 s (bands at 12 k-points) on 16 vCPUs (AMD EPYC).", "BoltzTraP2, band interpolation and Boltzmann transport (8 atoms, 22 bands, 118 irreducible k-points): 16 s on 4 vCPUs (Intel Xeon).", "BoltzTraP2, band interpolation and search for valleys (8 atoms, 22 bands, 118 irreducible k-points): 3 s on 4 vCPUs (Intel Xeon).", "Together these used 55 vCPU-minutes."]}}